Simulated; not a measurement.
{"defect": "a dangling bond on O, backed by one Ge", "passivant": "F in place of the O", "place": "4.3 Å into the amorphous GeO₂ from interface 2, Ge(001) under GeO₂", "stack": "GeO₂ on Ge(001) (model 2)", "series": ["one dangling bond's passivants (at H105, a dangling bond on O, backed by one Ge) in a stack of GeO₂ on Ge(001) (model 2), by the passivant"], "model": "The clean cell has 192 atoms and is 11.4 × 11.4 Å in the plane. It repeats 18 Å of Ge and 10 Å of amorphous GeO₂, with no vacuum. In the plane the Ge has r²SCAN's lattice constant (a = 5.677 Å). The film is one small, fully bonded network of about 3.7 g/cm³, which stands in for the glass. The channel's atoms with one, two and three bonds to O number 3, 6 and 1 at interface 1, and 3, 3 and 4 at interface 2. The cell is one of 48 networks that were annealed by switching bonds under a model of springs, with four H atoms on chosen sorts of site. The learned potential PET-MAD relaxed the lowest, and r²SCAN chose among eight for a low energy, a clean gap, a small field in the channel and a usual density. The cell was aged until 47 anneals and pushes with PET-MAD proposed nothing that r²SCAN put 0.01 eV lower. r²SCAN then relaxed its atoms and its period. A real interface has many local structures, and this is only one.", "method": "Plane-wave PAW DFT in our DFT code, with waves that fade out about a cutoff of 510 eV and end at 561, the one k-point (¼, ¼, ¼) and 0.01 eV of Gaussian smearing. The meta-GGA r²SCAN and the screened hybrid HSE06 each relaxed all the atoms, at a fixed lattice. The learned potential PET-MAD, which knows no charge, relaxed 21 starts of the bare defect and 13 with the passivant, and proposed their forms. Rough neutral single points, and then the relaxed states' orbitals, suggested which charges could be stable with the Fermi level between about -1.6 and 1.9 eV on HSE06's scale below. No charge past ±4 was tried, nor past ±2 in a cell that differs from the clean one only by an O atom or an added H. r²SCAN relaxed the likeliest forms, and any that were built by rule, with the charge 0 or −1 when bare and 0 with the passivant. HSE06 relaxed the lowest of them, and further starts. Each charge's lowest state was then solved again with a free spin and a search for lower electronic states. A charge counts only if it stays at the defect, and its periodic images are removed by this study's own solution of Komsa and Pasquarello's model for layered dielectrics. The single points are only of the charges that HSE06 holds. So small a cell can't show a shallow level. A layer's band edges are calculated apart, in the same functional on a k-mesh, and lined up by the potential at its inner atoms. They are the bulk material's, and lack a thin layer's confinement, though a monolayer's are those of the lone sheet. A crystal's have r²SCAN's shift from spin–orbit coupling, which nothing else has, and a glass's lie in the tails of its bands. No energy has vibrations or temperature.", "known_errors": "Against 10 measured activation energies of H₂'s reaction with dangling bonds and of the H's loss, with zero-point terms, HSE06 was 0.35 eV off on average (16% of their size). That missed our marks, but beat predicting no change between like cases. The others' mean misses were: HISS 0.36 eV (17%), r²SCAN 0.39 eV (18%). At the Si and Ge of a channel, its barriers counted from H₂ in the gas were on average 0.33 eV too low (21%), and its energies to free an H atom 0.48 eV too high (18%). Some of the measured barriers count from H₂ dissolved in the oxide, which could move that first error by 0.1 eV (6%) either way. Those are all in Si, SiGe, SiC or SiO₂, and no other material's, passivant's or step's energy was checked. r²SCAN's anharmonic X–H stretches were on average 2.6% from 12 measured ones, some of them on free surfaces. That failed our check, as it did no better between like cases than predicting no change. Against 10 measured levels of dangling bonds at Si and SiC under SiO₂, HSE06 was 0.58 eV off on average (28% of the gap). That failed our check, as it did no better between like cases than predicting no change. On Si its +1/0 levels were on average 0.31 eV too low (28%), and its 0/−1 levels 0.13 eV too high (12%). On SiC those of a C adatom over a second-layer C, which may not be the measured centre, were 2.01 eV too high (62%). Against 46 measured levels of main-group defects in bulk crystals, placed in the middle of such stacks' channels, HSE06 gave a value for 43, and was 0.13 eV off on average (7% of the gap). That missed our marks, but beat predicting no change between like cases. Against 24 measured levels of transition metals placed likewise, HSE06 was 0.18 eV off on average (13% of the gap). That passed our check. Against 9 measured levels in insulators, which are less surely assigned, HSE06 gave a value for 7, and was 0.54 eV off on average (8% of the insulator's calculated gap), mostly too low. That missed our marks, but beat predicting no change between like cases. Against 36 measured valence offsets at insulators, HSE06 was 0.73 eV off on average (36% of their size), mostly too low. That missed our marks, but beat predicting no change between like cases. HSE06's isotropic hyperfine couplings were a median of 22% from 9 measured ones. That missed our marks, but beat predicting no change between like cases. This stack's HSE06 barrier for holes from Ge into amorphous GeO₂, as a mean over its interfaces, is 0.71 eV (18%) under the median of 3 laboratories' measurements, which span 0.9 eV. A 4×4 k-mesh moved r²SCAN's formation energies of seven defects by up to 0.03 eV (about 1%) in a stack on Si that is 12 Å wide, and a Si vacancy's by 0.18 eV (about 5%) in one of 11 Å. The search for forms had one round unless the method says two, and it can miss a lower one, above all in a glass. After one round, a harder search put some charge over 0.1 eV lower in r²SCAN in 18 of 70 random defects, by 0.55 eV on average (19% of those formation energies) and up to 1.3. After two, a third round did so in 8 of 50 others, by 0.47 eV on average (23% of those formation energies) and up to 1.0. A state with fewer than two unpaired electrons had our DFT code's light search for lower electronic states, and its standard one lowered none of 180 such states. In 139 defects, VASP's r²SCAN levels on the same structures differed by 0.02 eV on average (0.8% of the first layer's HSE06 gap). In 73 cases drawn at random, a wider search from another seed found a passivated form over 0.1 eV lower in r²SCAN for 21, by up to 3.44 eV (74% of its binding energy). In 69 cases, VASP's r²SCAN binding energy on the same structures differed by 0.03 eV on average (0.5%).", "notes": ["Bare: The defect may have further levels in its own layer's wider gap, since a charge whose orbital lies in the bands of Ge can't be kept on it here.", "Bare: At a level outside the gap of Ge, one of the two charges would in time give its carrier to those bands. It stays at the defect here, since this thin cell's gap is wider or its own atoms hold it.", "With the passivant: No other charge was run, as no form had an orbital at the defect that could take one in that range. This cell can't show a shallow level.", "With the passivant: The defect may have further levels in its own layer's wider gap, since a charge whose orbital lies in the bands of Ge can't be kept on it here."], "conventions": "Edges, levels and orbitals count from each functional's own valence edge of Ge, where that layer comes nearest to the bare defect. A built-in field makes that edge vary with depth, which moves any energy that changes the charge. A binding energy is what it takes to remove the passivant, and a reaction energy is negative where passivation gives energy off. An energy at an edge or at mid-gap has the Fermi level there in Ge, and each defect in its lowest held charge. Atoms keep their numbers in the clean stack, added ones follow those, and z runs across the layers. Each near atom is at its periodic image nearest the defect, so a bond may cross the cell's edge. An IAO charge is an atom's charge in our DFT code's intrinsic atomic orbitals.", "band_edges_eV": {"HSE06": {"Ge": {"valence": 0.0, "conduction": 0.67}, "amorphous GeO₂": {"valence": -3.31, "conduction": 1.88}}, "HISS": {"Ge": {"valence": 0.0, "conduction": 0.93}, "amorphous GeO₂": {"valence": -3.81, "conduction": 2.47}}, "TASK": {"Ge": {"valence": 0.0, "conduction": 0.73}, "amorphous GeO₂": {"valence": -2.89, "conduction": 2.34}}, "r²SCAN": {"Ge": {"valence": 0.0, "conduction": 0.26}, "amorphous GeO₂": {"valence": -2.62, "conduction": 1.32}}, "G₀W₀ from HSE06, in the bulk crystal, on HSE06's scale, with no like correction to the defect's levels": {"known_error": "G₀W₀'s edges aren't shown to be better than the hybrids'.", "Ge": {"valence": -0.51, "conduction": 0.27}}}, "reaction_energy_at_mid-gap_eV": {"exchanging atoms with F₂ molecules and O₂ molecules": {"HSE06": -2.23, "HISS": -2.48, "r²SCAN": -2.07}}, "effect on the gap of Ge": {"bare, it has the charge −1 across the gap, as a fixed charge or an ionised acceptor; with the passivant, it is neutral across the gap": ["HSE06", "HISS", "r²SCAN"]}, "lowest_held_charges_as_the_Fermi_level_rises_through_that_gap": {"bare": {"HSE06": ["−1"], "HISS": ["−1"], "TASK": ["−1"], "r²SCAN": ["−1"]}, "passivated": {"HSE06": ["0"], "HISS": ["0"], "r²SCAN": ["0"]}}, "charge_transition_levels_eV": {"bare": {"0/−1": {"HSE06": -1.03, "HISS": -0.76, "TASK": -1.29}}, "passivated": "No deep level was found."}, "agreement_of_the_functionals": {"all_give_the_reaction_with_the_elements_one_sign": true, "all_give_one_effect_on_the_gap": true}, "bare_at_mid-gap_in_HSE06": [{"charge": "−1", "net_spin_moment_mu_B": 0, "atoms": [{"atom": "O104", "bonds_angstrom": {"Ge128": 1.729, "Ge129": 1.879}, "bond_angles_degrees": [138.2], "iao_charge": -0.86, "iao_charge_in_the_clean_stack": -0.82}], "new_bonds_angstrom": {"O104–Ge129": 1.88}, "largest_move_of_a_host_atom_angstrom": {"within 5 Å": 0.78, "beyond": 0.54}, "included_correction_for_periodic_images_eV": 0.13}], "passivated_in_HSE06": [{"charge": "0", "net_spin_moment_mu_B": 0, "atoms": [{"atom": "F193", "bonds_angstrom": {"Ge128": 1.713}, "iao_charge": -0.53}], "new_bonds_angstrom": {"Ge128–F193": 1.71}, "largest_move_of_a_host_atom_angstrom": {"within 5 Å": 0.21, "beyond": 0.16}, "included_correction_for_periodic_images_eV": 0.0, "near_atoms_angstrom": {"F193": [0.0, 0.0, 0.0], "Ge128": [-0.5, 0.61, 1.52], "O143": [1.05, -1.15, -2.09], "O150": [-0.69, 2.32, 1.24], "O176": [-2.09, -0.08, 1.76], "O159": [0.67, 0.16, 2.71], "O173": [2.53, -1.32, 0.39], "Ge91": [0.41, 0.1, -3.1], "O166": [-1.3, -0.12, -2.9], "Ge129": [2.6, -1.25, -1.36], "O190": [-1.62, -2.58, -1.12], "Ge108": [-2.28, -1.25, -2.02], "O139": [0.95, 1.72, -2.69], "O189": [-3.2, -0.22, -0.95], "Ge111": [0.32, 3.49, 0.42], "O192": [1.96, 2.93, 0.51], "Ge124": [-3.52, 0.05, 0.74]}}], "run_times": ["r²SCAN relaxation in our DFT code, 8 runs (191 to 192 atoms): 68 to 1,230 s each on 16 vCPUs (AMD EPYC, Intel Xeon).", "search of the defect's forms with the learned potential PET-MAD, 2 runs (191 atoms): 205 to 261 s each on 16 vCPUs (AMD EPYC, Intel Xeon).", "r²SCAN single point with a search for lower states in our DFT code, 2 runs (191 to 192 atoms): 164 to 168 s each on 16 vCPUs (AMD EPYC).", "r²SCAN rough single points on the proposed forms in our DFT code, 3 runs (191 atoms): 102 to 236 s each on 16 vCPUs (AMD EPYC, Intel Xeon, Intel Xeon Platinum 8488C).", "HSE06 relaxation in our DFT code, 3 runs (191 to 192 atoms): 265 to 2,483 s each on 32 vCPUs (AMD EPYC, Intel Xeon).", "HSE06 single point with a search for lower states in our DFT code, 3 runs (191 to 192 atoms): 38 to 66 s each on one H200.", "HSE06 relaxation in our DFT code (191 atoms): 34 s on one H200.", "HISS single point with a search for lower states in our DFT code, 3 runs (191 to 192 atoms): 54 to 88 s each on one H200.", "TASK single point with a search for lower states in our DFT code, 3 runs (191 to 192 atoms): 150 to 726 s each on 16 vCPUs (AMD EPYC, Intel Xeon).", "r²SCAN relaxation in our DFT code, 2 runs (191 atoms): 13 s each on one H100.", "r²SCAN single point with a search for lower states in our DFT code (191 atoms): 13 s on one H100.", "HSE06 relaxation in our DFT code (191 atoms): 18 s on one H100.", "HSE06 single point with a search for lower states in our DFT code (191 atoms): 43 s on one H100.", "HISS single point with a search for lower states in our DFT code (191 atoms): 57 s on one H100."]}